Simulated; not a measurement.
{"formula": "K2U(BO3)2", "space_group": "R-3m", "property": "Bader charges", "method": {"name": "r²SCAN+U (U = 1 eV on uranium), with Bader's analysis of the density", "program": "our DFT code", "known_error": "In our tests on over 100 crystals, our DFT code's and VASP's mean charges of an element differed by 0.01 e in the median, and by about 0.3 e at most, in perchlorates, where our DFT code's match a calculation with all the electrons."}, "notes": ["A Bader charge is not an oxidation state: in a salt it's usually smaller, and in an alloy it also counts how the atoms share the space.", "Our own script averages the atoms' charges, and gives any maximum of the density on a bond between two like atoms of a non-metal or metalloid to those atoms.", "The values leave out spin–orbit coupling.", "The remaining notes are on the crystal's structure and ground state.", "The ground state's moments on uranium are the spins alone, without the orbital moments that spin–orbit coupling brings. The real moments on uranium, and their order, may be quite different, or they may vanish.", "In our tests on UO₂, CeO₂ and CeF₃, the gap in r²SCAN+U was about 1 to 3 eV too narrow (against the measured gaps in Chen and Kaltsoyannis, J. Phys. Chem. C 126, 11426, 2022; Lukens et al., Chemical Science, 2023; and Itoh et al., Journal of Luminescence, 2009).", "r²SCAN+U can choose the wrong magnetic order, or give one to a crystal that really has none."], "caution": "The crystal's structure or ground state is in some doubt; see the notes after the results.", "values": {"mean_charges_e": {"K": 0.86, "U": 2.68, "B": 2.41, "O": -1.54}, "mean_basin_volumes_Å3": {"K": 18.8, "U": 17.2, "B": 1.7, "O": 16.4}}, "structure": {"cell": {"a": 5.481, "c": 18.057}, "sites": [["K", "6c", 0, 0, 0.2085], ["U", "3a", 0, 0, 0], ["B", "6c", 0, 0, 0.4094], ["O", "18h", 0.1452, 0.8548, 0.5906]], "relaxed_in": "r²SCAN+U (U = 1 eV on uranium)", "starting_structure": "a calculated one from the Alexandria database"}, "ground_state": {"method": "r²SCAN+U", "program": "our DFT code", "energy_above_hull_meV_per_atom": 19, "magnetic_order": "ferromagnetic", "kind_of_order_is_decided_in_this_method": false}, "notes_on_the_results": {"notes": ["The remaining notes are on the crystal's structure and ground state.", "The magnetic order is undecided, since the lowest states are too close to rank with confidence.", "The gap depends on the order: in r²SCAN+U and on the same k-points, another state, with opposed spins and no net moment, has a gap that is 0.23 eV wider.", "An order of the f orbitals strains the crystal by up to 0.4% and shifts atoms by up to 0.03 Å, which is averaged out in the structure that is given."]}, "run_times": {"this_property": ["Our DFT code, r²SCAN+U single point with Bader charges (11 atoms, 288 k-points, spin-polarised): 53 s on 16 vCPUs (Intel Xeon)."]}}